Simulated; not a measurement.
{"formula": "Cs3Ho2ScTe6", "space_group": "C2/m", "property": "refractive index and optical absorption", "method": {"name": "r²SCAN+rVV10 by independent particles, moved to HSE06's gap, without excitons, local fields, phonons or spin–orbit coupling", "program": "our DFT code", "known_error": "We have no test with 4f electrons held in the core, and in our tests on 54 other crystals with direct gaps over 1.2 eV, it missed the refractive index measured below the gap by 3% on average."}, "notes": ["If p, d or f levels of Te form a band edge, spin–orbit coupling mixes them, which can brighten a weak or forbidden transition, though not one that parity forbids, and can shrink the spread between polarisations. The 4f electrons of Ho are held in the core, so every transition from or to them is missing, and the real crystal can absorb light below these onsets.", "The onsets share the error of HSE06's gap. In our tests on six semiconductors with 4f electrons in the core, HSE06's gap was narrower than the measured one, mostly an edge of absorption, by 0.35 eV on average and by up to 0.6.", "The remaining notes are on the crystal's structure and ground state.", "Ho is calculated as trivalent, with its 4f electrons held in the core, so their moment and levels are left out. Its PAW file is pslibrary's, regenerated with an added f projector that was set by agreement with VASP.", "The gap in r²SCAN+rVV10 is typically 20 to 30% too narrow, by our tests.", "With spin–orbit coupling a gap in r²SCAN+rVV10 is usually too narrow, so it needn't be nearer the real one than the gap without.", "The ground state's values with spin–orbit coupling are our DFT code's without it, plus the changes that VASP finds in r²SCAN, since our DFT code can't add it with our PAW files that hold 4f electrons in the core."], "caution": "Some of these results are doubtful; see the notes after them.", "values": {"refractive_index_at_long_wavelengths": 2.51, "electronic_permittivity": 6.28, "refractive_index_at_589_nm": 2.83, "refractive_index_at_589_nm_by_polarisation": {"perpendicular to the ab plane": 2.65, "along b": 2.91, "along a": 2.91}, "birefringence_at_long_wavelengths": 0.126, "birefringence_at_589_nm": 0.257, "abbe_number": null, "onset_of_direct_absorption_at_1_per_μm_eV": 2.58, "onset_above_band_gap_eV": 0.82, "onset_of_direct_absorption_at_10_per_μm_eV": 2.72, "direct_absorption_at_589_nm_per_μm": 0, "efficiency_of_an_ideal_solar_cell_0.5_μm_thick_by_direct_absorption_percent": 7.5}, "structure": {"cell": {"a": 7.66, "b": 13.266, "c": 9.192, "beta": 106.13}, "sites": [["Cs", "2a", 0, 0, 0], ["Cs", "4g", 0, 0.3295, 0], ["Ho", "4h", 0, 0.1663, 0.5], ["Sc", "2d", 0, 0.5, 0.5], ["Te", "4i", 0.2393, 0, 0.6888], ["Te", "8j", 0.2241, 0.3381, 0.6869]], "relaxed_in": "r²SCAN+rVV10", "starting_structure": "a calculated one from the Alexandria database"}, "ground_state": {"method": "r²SCAN+rVV10", "program": "our DFT code", "energy_above_hull_meV_per_atom": 5, "magnetic_order_without_4f_moments": "none"}, "notes_on_the_results": {"notes": ["Every transition is moved up by 0.55 eV, which makes the least direct gap 2.43 eV, as in HSE06. The band gap in HSE06 is 1.76 eV, and without phonons nothing is absorbed between the two.", "The transition across r²SCAN+rVV10's least direct gap, at Γ, is weak: its Kane energy 2|p|²/m is 0.26 eV, as a mean over polarisations. That is summed over the 2 transitions within about 0.03 eV of the lowest. The first transition at that point whose mean Kane energy is 1 eV or more lies 0.19 eV higher.", "Some polarisation reaches 1 per μm at 2.56 eV, and at 2.75 eV all of them do, a spread of 0.19 eV. The first polarisation lies along b and the last perpendicular to the ab plane, 90° apart.", "Up to 9 eV, the mean ε₂, smoothed by 0.1 eV, has peaks of 7.5 at 3.1 eV, 7.1 at 5.2 eV and 7.9 at 6.5 eV.", "The mean index rises by 0.4984 from 656 to 486 nm, for an Abbe number of 3.7, which doesn't count, since the crystal absorbs at or near those wavelengths.", "Sunlight (AM1.5G) offers 20.7 mA/cm² above the band gap of 1.76 eV, of which a film 500 nm thick on a mirror, with no reflection at its front, absorbs 5.7 by direct transitions. With only the radiative loss of a perfect absorber with that gap, a film's efficiency would be 7.5%. With so indirect a gap a real film also absorbs with a phonon's help, as silicon does, and could be far more efficient.", "Spin–orbit coupling, which is left out, narrows the least direct gap by an estimated 0.29 eV, and may move the onsets by as much. A solar cell's efficiency could be far from this one.", "The remaining notes are on the crystal's structure and ground state.", "The ground state's band edges weren't searched for again with spin–orbit coupling, so its gap with that may be too wide."]}, "run_times": {"this_property": ["Our DFT code, HSE06 single point with band energies (12 atoms, 36 k-points, bands at 6 k-points): 2.6 min on 32 vCPUs (Intel Xeon).", "Our DFT code, r²SCAN+rVV10 single point with independent-particle optics (12 atoms, 45 k-points, 169 bands, k·p interpolation between the k-points): 3.0 min on 4 vCPUs (Intel Xeon).", "Our DFT code, r²SCAN+rVV10 single point with independent-particle optics (12 atoms, 45 k-points, 1 k-point for the optics, 41 empty bands): 78 s on 4 vCPUs (Intel Xeon).", "Together these used 1.7 vCPU-hours."]}}